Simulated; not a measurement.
{"title": "H₂O forming from OH and a neighbouring OH, on bare IrO₂(110) (after 2 HCl)", "sort": "an anion's removal by a neighbour's proton", "process": "chemical etching, by neutral molecules or atoms in a vacuum, with no ions, light or solvent", "equation": "*OH + *OH → *O + H₂O(g)", "notation": "A star marks an atom that is bound to the rest of the solid, a dot a dangling bond, and (g) one molecule or atom in the gas.", "surface": "bare IrO₂(110). The surface had already been through *Ir + *O + HCl(g) → *Ir–Cl + *O–H. Then came *Ir + *O + HCl(g) → *Ir–Cl + *O–H. Each earlier step gave the lowest such product that a search found, whatever its barrier. Their halogens were then tried in other places nearby, which gave no form over 0.1 eV lower.", "series": [{"series": "An anion takes a neighbour's proton and leaves (the earlier steps: 2 × HCl)", "what_changes": "the surface and its site", "here": "bare IrO₂(110); OH"}], "method": {"slab": "The slab was cut from the bulk crystal, with 3 trilayers. The lowest is held at the bulk's places. For this record DFT relaxed all but the 36 held atoms of the slab's 112 (Ir₃₆H₂O₇₂Cl₂), in a periodic cell of 11.40 by 11.40 Å at 113° (1.20 nm²) that is 22.5 Å high.", "dft": "Plane-wave PAW DFT, with a cutoff of 570 eV (around which the plane waves fade out), a 3×3 mesh of k-points centred on Γ, Gaussian smearing of 0.2 eV and a dipole correction. Each gas is one molecule in a box, at the same cutoff. Structures were converged on r²SCAN+rVV10's own forces, to 0.03 eV/Å unless a doubt says otherwise, by our optimiser, in which a learned potential only chooses the next point. Each energy is then a single point with a search for lower electronic states, magnetic ones included. The values in rev-vdW-DF2 and RPBE are such single points on r²SCAN+rVV10's structures, and not those methods' own minima or saddles. RPBE has no dispersion term, so can put a state that dispersion binds, as it does a large adsorbed molecule, far too high.", "search": "Paths were searched with the potential PET-MAD (PET-MAD-S 1.6, learned from r²SCAN without spin), with D3(BJ) added. From 2 choices of reacting atoms it relaxed 96 poses with the bonds half made, tried to climb from 2 of them to saddles, and drove the bonds from 10 other starts, and found 12 paths, repeats included. 3 of the lowest paths were then tried in DFT. The record gives the lowest, preferring those without side reactions. Each saddle has a negative curvature in DFT, and was followed down on both sides. A lower path, or another reaction altogether, may exist. Beside those counts, a second search from 22 new starts, with another learned potential, offered DFT one further path. The lowest product was also sought by a second search, from new starts.", "zero_point_terms": "They are harmonic, from the vibrations of 15 atoms at and around the reacting bonds, with all the others held.", "warnings": "The optimiser's points go through the program's interface for dynamics, which can warn of a trajectory's energy whenever the search jumps to an unrelated structure. A real change of electronic state at a given structure shows against its single point, and is then listed as a doubt."}, "known_errors": ["This sort of step hasn't been checked against measurements. Where 17 saddles from the same search were set against experiments, mostly for small molecules on silicon and metals, r²SCAN+rVV10's energy from the gas was off by 0.38 eV on average (70% of their mean size), and too low in 16. In a related check of 14 measured bonds of H, O, Cl and I atoms to metals, r²SCAN+rVV10 overbound by a mean 12% (28% in the four with a halogen), where RPBE erred by 5%.", "In a random 44 steps with a whole barrier, a harder search from another seed moved that by a mean 0.04 eV (3%), and lowered no highest saddle by over 0.05 eV, but in two it found only a barrier 0.3 or 0.5 eV (5 or 48%) higher. Of eight with a partial or stray path, it lowered one by 1.05 eV (75% of those barriers' mean). Of 11 with no barrier, it gave a saddle in one. ", "Energies are electronic ones, extrapolated to no smearing, with no zero-point, thermal or entropy terms and no spin–orbit coupling. They hold for this slab and coverage, and the slab's size wasn't varied for this case.", "A surface that earlier steps prepared may not be in its lowest form. "], "doubts": ["Some of these results are doubtful; see the notes after them."], "reacting_bonds": {"mechanism_searched": "A proton moves from OH to OH, which leaves as H₂O.", "site_and_mechanism": "directly", "bonds_to_form": ["O103–H112"], "bonds_to_break": ["O105–H112"], "bonds_free_to_break_or_stay": ["O103–Ir85", "O103–Ir87"]}, "outcome": "One saddle was found on the path. The step's largest rise is from the surface before the step to the products apart.", "values": [{"quantity": "barrier", "definition": "The energy of the saddle less that of the surface before the step.", "eV": {"r²SCAN+rVV10": 2.77, "rev-vdW-DF2": 2.5, "RPBE": 2.34}, "agreement": "The slab's 2 methods with dispersion span 0.27 eV, or 10% of r²SCAN+rVV10's value.", "zero_point_term_to_add_eV": {"r²SCAN+rVV10": -0.19}}, {"quantity": "reverse barrier", "definition": "The energy of the saddle less that of the path's end.", "eV": {"r²SCAN+rVV10": 1.31, "rev-vdW-DF2": 1.15, "RPBE": 0.99}, "agreement": "The slab's 2 methods with dispersion span 0.16 eV, or 12% of r²SCAN+rVV10's value.", "zero_point_term_to_add_eV": {"r²SCAN+rVV10": -0.12}}, {"quantity": "largest rise", "definition": "Each method's own largest rise from one state to a later one, between the reactants and the products, among the states that it calculated. In r²SCAN+rVV10 it's from the surface before the step to the products apart. In r²SCAN+rVV10 its surface after the step lies 1.19 eV above the lowest product found, so a better way to the gas may need up to that much less.", "eV": {"r²SCAN+rVV10": 3.84, "rev-vdW-DF2": 3.29, "RPBE": 2.58}, "agreement": "The slab's 2 methods with dispersion span 0.55 eV, or 14% of r²SCAN+rVV10's value.", "zero_point_term_to_add_eV": {"r²SCAN+rVV10": -0.2}}, {"quantity": "reaction energy", "definition": "The energy of the products apart less that of the surface before the step. It's negative where the step releases energy. The surface after was relaxed from this path's end, and may not be in its lowest form.", "eV": {"r²SCAN+rVV10": 3.84, "rev-vdW-DF2": 3.29, "RPBE": 2.58}, "agreement": "The slab's 2 methods with dispersion agree on the sign, and span 0.55 eV, or 14% of r²SCAN+rVV10's value. RPBE, without dispersion, has the same sign as r²SCAN+rVV10.", "zero_point_term_to_add_eV": {"r²SCAN+rVV10": -0.2}}, {"quantity": "reaction energy to the lowest product found", "definition": "The same equation's energy, to the lowest product of a separate search over sites and conformers, which a learned potential proposed and DFT relaxed. No path to that product was calculated. This case's series take this value. Its route or site: directly. In it Ir87 is bonded to O103, O99, O93, O73, O75 and Cl111; Ir90 is bonded to O108, O102, O96, O78, O75 and Cl111; O103 is bonded to Ir87 and Ir85. The lowest product also has Ir87–Cl111 and Ir90–Cl111 formed, and Ir81–Cl111 parted, which its energy includes.", "eV": {"r²SCAN+rVV10": 2.65, "rev-vdW-DF2": 2.33, "RPBE": 1.77}, "agreement": "The slab's 2 methods with dispersion agree on the sign, and span 0.32 eV, or 12% of r²SCAN+rVV10's value. RPBE, without dispersion, has the same sign as r²SCAN+rVV10."}, {"quantity": "reaction energy before anything leaves", "definition": "The energy of the path's end less that of the surface before the step.", "eV": {"r²SCAN+rVV10": 1.47, "rev-vdW-DF2": 1.34, "RPBE": 1.35}, "agreement": "The slab's 2 methods with dispersion agree on the sign, and span 0.13 eV, or 9% of r²SCAN+rVV10's value. RPBE, without dispersion, has the same sign as r²SCAN+rVV10.", "zero_point_term_to_add_eV": {"r²SCAN+rVV10": -0.06}}, {"quantity": "desorption energy of what leaves", "definition": "The energy of the products apart less that of the path's end. It includes the surface's relaxation afterwards, and no barrier to it was searched for. In r²SCAN+rVV10 its surface after the step lies 1.19 eV above the lowest product found, so a better way to the gas may need up to that much less.", "eV": {"r²SCAN+rVV10": 2.37, "rev-vdW-DF2": 1.94, "RPBE": 1.23}, "agreement": "The slab's 2 methods with dispersion agree on the sign, and span 0.43 eV, or 18% of r²SCAN+rVV10's value. RPBE, without dispersion, has the same sign as r²SCAN+rVV10.", "zero_point_term_to_add_eV": {"r²SCAN+rVV10": -0.14}}], "rate_constants": {"about": "log₁₀ of rates in s⁻¹ over one saddle at one site, by harmonic transition-state theory. Each takes its method's energies, and r²SCAN+rVV10's quantum vibrations of the atoms that the zero-point terms cover, with those under 50 cm⁻¹ raised to that. The spread is that of the methods with dispersion. It isn't the whole error, since tunnelling, other paths, anharmonic motion and the other atoms' entropy are left out. None is given where a barrier is too low for the theory, or from a molecule that the method binds by under 3kT. They haven't been checked against measurements, and aren't rates of growth or etching.", "tables": [{"of": "From the surface before the step over the saddle. The products lie above this saddle, so the whole step can be far slower.", "rates": [{"celsius": 25, "log10_per_second": {"r²SCAN+rVV10": -30.5, "rev-vdW-DF2": -25.9, "RPBE": -23.2}, "spread_in_decades": 4.6}, {"celsius": 250, "log10_per_second": {"r²SCAN+rVV10": -11.3, "rev-vdW-DF2": -8.7, "RPBE": -7.2}, "spread_in_decades": 2.6}, {"celsius": 600, "log10_per_second": {"r²SCAN+rVV10": -1.1, "rev-vdW-DF2": 0.5, "RPBE": 1.4}, "spread_in_decades": 1.6}]}, {"of": "Backwards from the path's end over the saddle.", "rates": [{"celsius": 25, "log10_per_second": {"r²SCAN+rVV10": -6.9, "rev-vdW-DF2": -4.3, "RPBE": -1.5}, "spread_in_decades": 2.6}, {"celsius": 250, "log10_per_second": {"r²SCAN+rVV10": 2.0, "rev-vdW-DF2": 3.5, "RPBE": 5.1}, "spread_in_decades": 1.5}, {"celsius": 600, "log10_per_second": {"r²SCAN+rVV10": 6.8, "rev-vdW-DF2": 7.6, "RPBE": 8.6}, "spread_in_decades": 0.8}]}]}, "notes": ["In rev-vdW-DF2 the atoms' moments differ much from r²SCAN+rVV10's in the surface after the step.", "In RPBE the atoms' moments differ much from r²SCAN+rVV10's in the surface after the step."], "states": {"about": "All of these are r²SCAN+rVV10's, unless a key names another method. An atom's number is its place in the cell, and a bonded neighbour is any atom within about 1.3 times the sum of the covalent radii, which at a saddle can be a mere contact. Energies count from the surface before the step, with any arriving gas far away. An imaginary wavenumber is from DFT's curvature along a direction that the optimiser's model gave, so its size is a lower limit. Stiff vibrations are the harmonic ones above 1300 cm⁻¹, of the atoms around the reacting bonds alone. Atoms' moments are Hirshfeld's. Where a molecule has no bound empty level, its LUMO is a state of its box. A d band's centre is taken from 10 eV below the Fermi level to 5 eV above. The dipole is the whole cell's, and is positive where its positive end is on top.", "in_order": [{"state": "the surface before the step", "is": "a minimum", "energy_eV": 0.0, "lengths_Å": {"O103–H112": 3.34, "O105–H112": 0.98, "O103–Ir85": 2.06, "O103–Ir87": 2.06}, "stiff_vibrations_per_cm": [3477, 3528], "bonded_neighbours_Å": {"Ir85": "O104 1.94, O97 1.95, O91 1.95, O74 1.98, O73 2.02, O103 2.06", "Ir87": "O93 1.94, O99 1.95, O73 1.99, O75 1.99, O103 2.06, O105 2.06", "O103": "H110 0.98, Ir87 2.06, Ir85 2.06", "O105": "H112 0.98, Ir87 2.06, Ir90 2.06", "H112": "O105 0.98"}, "bader_charges_e": {"Ir85": 1.88, "Ir87": 1.81, "O103": -1.05, "O105": -1.06, "H112": 0.61}, "work_function_eV": 6.29, "d_band_centres_from_the_fermi_level_eV": {"Ir85": -1.92, "Ir87": -1.83}, "dipole_e_Å": -0.17}, {"state": "the path's start", "is": "a minimum", "energy_eV": 0.0, "lengths_Å": {"O103–H112": 3.34, "O105–H112": 0.98, "O103–Ir85": 2.06, "O103–Ir87": 2.06}}, {"state": "the saddle", "is": "a saddle", "energy_eV": 2.77, "lengths_Å": {"O103–H112": 1.32, "O105–H112": 1.2, "O103–Ir85": 3.19, "O103–Ir87": 2.07}, "angles_deg": {"O105–H112–O103": 134, "Ir85–O103–H112": 146, "Ir87–O103–H112": 74}, "imaginary_wavenumber_per_cm": 1414, "stiff_vibrations_per_cm": [1754, 3482], "bonded_neighbours_Å": {"Ir85": "O104 1.95, O97 1.95, O91 1.96, O74 1.96, O73 1.99", "Ir87": "O105 1.94, O99 1.95, O93 1.95, O75 1.99, O73 2.03, O103 2.07", "O103": "H110 0.98, Ir87 2.07", "O105": "H112 1.20, Ir87 1.94, Ir90 2.08", "H112": "O105 1.20"}, "bader_charges_e": {"Ir85": 1.73, "Ir87": 1.8, "O103": -1.09, "O105": -0.99, "H112": 0.62}, "work_function_eV": 6.4, "dipole_e_Å": -0.23}, {"state": "the path's end", "is": "a minimum", "energy_eV": 1.47, "lengths_Å": {"O103–H112": 0.97, "O105–H112": 3.35, "O103–Ir85": 2.2, "O103–Ir87": 2.19}, "stiff_vibrations_per_cm": [1566, 2174, 3680], "bonded_neighbours_Å": {"Ir85": "O104 1.94, O74 1.95, O97 1.95, O91 1.97, O73 2.03, O103 2.20", "Ir87": "O105 1.94, O99 1.95, O75 1.95, O93 1.96, O73 2.03, O103 2.19", "O103": "H112 0.97, H110 1.06, Ir87 2.19, Ir85 2.20", "O105": "Ir87 1.94, Ir90 1.96", "H112": "O103 0.97"}, "bader_charges_e": {"Ir85": 1.8, "Ir87": 1.81, "O103": -1.14, "O105": -0.81, "H112": 0.64}, "work_function_eV": 5.98, "dipole_e_Å": 0.04}, {"state": "the surface after the step", "is": "a minimum", "bonded_neighbours_Å": {"Ir85": "O104 1.94, O97 1.95, O91 1.96, O73 2.00, O74 2.01", "Ir87": "O105 1.94, O99 1.94, O93 1.95, O73 2.00, O75 2.00", "O105": "Ir87 1.94, Ir90 1.96"}, "bader_charges_e": {"Ir85": 1.63, "Ir87": 1.64, "O105": -0.79}, "moments_muB": {"cell": 1.34, "Ir85": 0.23, "Ir87": 0.29, "O105": 0.13}, "work_function_eV": 6.57, "cell's_moment_by_method_muB": {"r²SCAN+rVV10": 1.3, "rev-vdW-DF2": 0.0, "RPBE": 0.0}, "dipole_e_Å": -0.35}, {"state": "the leaving gas", "is": "a molecule of H₂O", "lengths_Å": {"O103–H112": 0.96}, "stiff_vibrations_per_cm": [1642, 3811, 3911], "bonded_neighbours_Å": {"O103": "H112 0.96, H110 0.96", "H112": "O103 0.96"}, "bader_charges_e": {"O103": -1.14, "H112": 0.57}, "homo_lumo_gap_eV": {"r²SCAN+rVV10": 7.22}}]}, "structures": {"about": "Positions in Å of the reacting groups and the atoms that hold them, with the vacuum along +z. The minima and saddles are r²SCAN+rVV10's. The slab is periodic in its plane, so two bonded atoms may be printed a cell apart.", "the path's start": "O73 -1.81 8.66 12.34; O74 0.83 6.89 12.31; O75 -4.45 10.42 12.33; Ir85 -0.46 7.75 13.54; Ir87 -3.13 9.54 13.53; Ir90 -5.81 11.32 13.54; O91 -1.59 6.15 13.60; O93 -4.20 7.92 13.57; O97 0.59 9.39 13.50; O99 -2.06 11.16 13.53; O103 -1.82 8.62 14.82; O104 0.83 6.90 14.70; O105 -4.44 10.46 14.82; H110 -1.38 9.27 15.41; H112 -4.87 9.82 15.42", "the saddle": "O73 -1.81 8.64 12.35; O74 0.82 6.90 12.31; O75 -4.44 10.40 12.29; Ir85 -0.47 7.75 13.52; Ir87 -3.16 9.55 13.56; Ir90 -5.79 11.30 13.56; O91 -1.60 6.16 13.63; O93 -4.22 7.91 13.58; O97 0.59 9.39 13.50; O99 -2.06 11.17 13.52; O103 -2.57 9.11 15.49; O104 0.82 6.90 14.71; O105 -4.37 10.41 14.80; H110 -1.82 9.67 15.77; H112 -3.66 9.86 15.60", "the path's end": "O73 -1.83 8.63 12.36; O74 0.79 6.87 12.32; O75 -4.48 10.38 12.31; Ir85 -0.46 7.72 13.54; Ir87 -3.21 9.56 13.53; Ir90 -5.80 11.27 13.55; O91 -1.61 6.13 13.66; O93 -4.24 7.89 13.59; O97 0.59 9.36 13.48; O99 -2.09 11.15 13.47; O103 -1.78 8.74 14.98; O104 0.83 6.88 14.72; O105 -4.46 10.45 14.71; H110 -1.26 9.52 15.45; H112 -2.19 8.18 15.66"}, "notes_on_the_results": {"doubts": ["This thin slab shears by about 0.2 Å across its rows, which a thick one may not.", "The program warned of the electronic state or energy of the path's end (unconfirmed nonmagnetic state).", "The single point of the surface after the step has a force of 0.24 eV/Å, where the run that made its structure had 0.02. That run had no spin, and the single point has moments."]}, "run_times": ["search for the lowest product with the learned potential PET-MAD and D3(BJ), 3 runs (110 to 112 atoms): 147 to 263 s each on 16 vCPUs (AMD EPYC, Intel Xeon).", "r²SCAN+rVV10 relaxation, with the learned potential PET-MAD choosing the steps, 12 runs (108 to 112 atoms): 140 to 700 s each on 16 vCPUs (AMD EPYC, Intel Xeon).", "r²SCAN+rVV10 single point, with a search for lower electronic states, 15 runs (108 to 112 atoms): 1,217 to 8,770 s each on 16 vCPUs (AMD EPYC, Intel Xeon).", "r²SCAN+rVV10 relaxation of a molecule in the DFT code, with the learned potential PET-MAD choosing the steps, 2 runs (2 to 3 atoms): 14 to 28 s each on 8 vCPUs (AMD EPYC).", "r²SCAN+rVV10 single point of a molecule in the DFT code, with a search for lower electronic states, 2 runs (2 to 3 atoms): 14 to 25 s each on 8 vCPUs (AMD EPYC).", "relaxations with the learned potential PET-MAD and D3(BJ), 3 runs (109 to 112 atoms): 159 to 513 s each on 8 vCPUs (AMD EPYC).", "search for the step's paths with the learned potential PET-MAD and D3(BJ) (112 atoms): 966 s on 16 vCPUs (AMD EPYC).", "starts for a second search with the learned potential PET-MAD and D3(BJ) (112 atoms): 366 s on 8 vCPUs (AMD EPYC).", "searches for saddles and their ends with a learned potential, and not DFT (112 atoms): 25 s on one shared H100.", "single points on a second search's paths with the learned potential PET-MAD and D3(BJ) (112 atoms): 58 s on 4 vCPUs (AMD EPYC).", "r²SCAN+rVV10 search for saddles and their ends in the DFT code, with the learned potential PET-MAD choosing the steps (112 atoms): 2,835 s on 16 vCPUs (Intel Xeon).", "first guesses at the step's saddles with the learned potential PET-MAD and D3(BJ) (112 atoms): 288 s on 16 vCPUs (Intel Xeon).", "relaxations with a learned potential, and not DFT (109 atoms): 9 s on one shared H100.", "checks of the proposed structures with the learned potential PET-MAD and D3(BJ) (112 atoms): 50 s on 8 vCPUs (AMD EPYC).", "rev-vdW-DF2 single point, with a search for lower electronic states (109 atoms): 242 s on 32 vCPUs (Intel Xeon).", "RPBE single point, with a search for lower electronic states (109 atoms): 256 s on 32 vCPUs (Intel Xeon).", "rev-vdW-DF2 single point of a molecule in the DFT code, with a search for lower electronic states (3 atoms): 30 s on 8 vCPUs (Intel Xeon).", "RPBE single point of a molecule in the DFT code, with a search for lower electronic states (3 atoms): 19 s on 8 vCPUs (Intel Xeon).", "rev-vdW-DF2 single point, with a search for lower electronic states (112 atoms): 1,055 s on 16 vCPUs (Intel Xeon).", "RPBE single point, with a search for lower electronic states (112 atoms): 665 s on 16 vCPUs (AMD EPYC).", "rev-vdW-DF2 single points on 3 structures in the DFT code, with a search for lower electronic states (112 atoms): 1,370 s on 32 vCPUs (Intel Xeon).", "RPBE single points on 3 structures in the DFT code, with a search for lower electronic states (112 atoms): 721 s on 32 vCPUs (AMD EPYC).", "r²SCAN+rVV10 force constants by finite differences in the DFT code, 4 runs (109 to 112 atoms): 3,927 to 9,141 s each on 16 vCPUs (Intel Xeon, Intel Xeon 6975P-C).", "r²SCAN+rVV10 force constants by finite differences in the DFT code (3 atoms): 103 s on 8 vCPUs (Intel Xeon)."]}